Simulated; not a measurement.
{"formula": "MgSO4", "space_group": "Pnma", "property": "refractive index and optical absorption", "method": {"name": "r²SCAN by independent particles, moved to HSE06's gap, without excitons, local fields, phonons or spin–orbit coupling", "program": "dft", "known_error": "In our tests on 54 crystals with direct gaps over 1.2 eV, it missed the refractive index measured below the gap by 3% on average, while Abbe numbers were about a quarter too high, and absorption near the edge was often only half the measured."}, "notes": ["The onsets share the error of HSE06's gap. In our tests on 19 crystals other than halides to which it gave over 6 eV, HSE06 missed the measured gap, mostly an edge of absorption, by 0.65 eV on average, and was usually too narrow.", "The remaining notes are on the crystal's structure and ground state.", "A crystal with this formula and space group has been made, but this one began from another, predicted structure, and needn't have the same arrangement of atoms.", "The gap in r²SCAN is typically 20 to 30% too narrow, by our tests."], "structure": {"cell": {"a": 9.795, "b": 5.896, "c": 4.84}, "sites": [["Mg", "4c", 0.2207, 0.25, 0.0626], ["S", "4c", 0.4048, 0.25, 0.6209], ["O", "4c", 0.0511, 0.25, 0.8241], ["O", "4c", 0.3796, 0.25, 0.3237], ["O", "8d", 0.1632, 0.5515, 0.2575]], "relaxed_in": "r²SCAN", "starting_structure": "a calculated one from the Alexandria database"}, "values": {"refractive_index_at_long_wavelengths": 1.58, "electronic_permittivity": 2.49, "refractive_index_at_589_nm": 1.59, "refractive_index_at_589_nm_by_polarisation": {"along a": 1.59, "along b": 1.57, "along c": 1.59}, "birefringence_at_long_wavelengths": 0.021, "birefringence_at_589_nm": 0.022, "abbe_number": 91, "onset_of_direct_absorption_at_1_per_μm_eV": 9.25, "onset_above_band_gap_eV": 1.23, "onset_of_direct_absorption_at_10_per_μm_eV": 9.98, "direct_absorption_at_589_nm_per_μm": 0, "efficiency_of_an_ideal_solar_cell_0.5_μm_thick_by_direct_absorption_percent": 0.0}, "measured": ["Measured on MgSO4 (rhombic): refractive index 1.56 (at 589 nm).", "Measured on MgSO4 (orthorhombic, Cmcm): refractive index 1.56 (at 589 nm, single value).", "Measured on MgSO4 (orthorhombic): refractive index 1.56 (at 589 nm, 298 K).", "Measured on MgSO4 (phase not stated): refractive index 1.56 (293 K).", "Measured on MgSO4 (phase not stated): refractive index 1.58 (powder, filler pigment)."], "ground_state": {"method": "r²SCAN", "program": "dft", "energy_above_hull_meV_per_atom": 10, "magnetic_order": "none"}, "notes_on_the_results": {"notes": ["Every transition is moved up by 1.19 eV, which makes the least direct gap 8.02 eV, as in HSE06. That is also its band gap, to within 0.02 eV.", "The transition across r²SCAN's least direct gap, at Γ, is forbidden or nearly so: its Kane energy 2|p|²/m is under 0.01 eV. The first transition at that point whose mean Kane energy is 1 eV or more lies 1.59 eV higher.", "Direct absorption that is under 1 per μm, but can still matter in a thick piece, begins at the least direct gap of 8.02 eV.", "Some polarisation reaches 1 per μm at 9.06 eV, and at 9.37 eV all of them do, a spread of 0.31 eV. By axis, it is first reached at 9.37 eV along a, 9.06 eV along b and 9.34 eV along c.", "Up to 15 eV, the mean ε₂, smoothed by 0.1 eV, has peaks of 3.9 at 11.4 eV, 2.8 at 13.5 eV and 3.0 at 14.2 eV.", "The remaining notes are on the crystal's structure and ground state.", "The crystal lies 10 meV per atom above another structure of this formula, a measured one (COD 2300128) in space group Cmcm."]}, "run_times": {"this_property": ["HSE06 single point with band energies (24 atoms, 16 k-points, bands at 6 k-points): 15 s on 16 vCPUs (AMD EPYC).", "r²SCAN single point with independent-particle optics (24 atoms, 72 k-points, 36-point k-mesh for the optics, 153 bands, k·p interpolation between the k-points): 69 s on 4 vCPUs (Intel Xeon).", "r²SCAN single point with independent-particle optics (24 atoms, 72 k-points, 1 k-point for the optics, 49 empty bands): 24 s on 4 vCPUs (Intel Xeon).", "Together these used 10 vCPU-minutes."]}}